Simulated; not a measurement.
{"formula": "PdTe5", "space_group": "P2/m", "property": "surface energy and work function", "of": {"face": "(0 0 1)", "termination": "half a plane of Te, with Te at 1.71 Å and Te at 3.05 Å beneath it as cut"}, "method": {"name": "r²SCAN+rVV10 on a slab", "program": "dft", "known_error": "In our r²SCAN tests, work functions were 0.2 eV too low on average and up to 0.7 (37 faces of 16 crystals), and five elements' mean surface energies within 21% of measurement; compounds' are untested."}, "notes": ["The surface stress is rough: in our test on one face of a metal, it went from 0.8 to 1.9 N/m with the mesh and the thickness.", "The cut leaves half of one plane on each side, and a face that ends in a whole plane can have very different values.", "The cut breaks 14.1 Te–Te (3.05 to 3.40 Å) bonds per nm², for the two new faces together.", "The slab is bare and stoichiometric. A learned potential (PET-OMat) chose its cut and starting positions, from which r²SCAN+rVV10 relaxed it. A reconstruction may have been missed, and no other thickness was tried.", "The values leave out spin–orbit coupling."], "caution": "Some of these results are doubtful; see the notes after them.", "structure": {"cell": {"a": 5.151, "b": 4.136, "c": 8.07, "beta": 90.84}, "sites": [["Pd", "1a", 0, 0, 0], ["Te", "1f", 0, 0.5, 0.5], ["Te", "2m", 0.275, 0, 0.2877], ["Te", "2n", 0.2983, 0.5, 0.8784]], "relaxed_in": "r²SCAN+rVV10", "starting_structure": "a calculated one from the Alexandria database", "slab": {"atoms": 24, "thickness_A": 16.1, "surface_cell": {"a": 5.15, "b": 8.27, "gamma": 90.0}}}, "values": {"surface_energy_J_per_m2": 0.27, "work_function_eV": 4.58, "tensile_surface_stress_averaged_over_directions_N_per_m": 0.1, "outer_atoms_move_out_from_slab_middle_A": {"Te": -0.31}}, "ground_state": {"method": "r²SCAN+rVV10", "program": "dft", "energy_above_hull_meV_per_atom": 29, "magnetic_order": "none"}, "notes_on_the_results": {"notes": ["The atoms of so soft a crystal can stay where the learned potential left them, with forces under the limit, so the outer atoms' moves are unsure."]}, "run_times": {"this_property": ["The learned potential PET-OMat, first guess at the structure, which DFT may not use (6 atoms): 10 s on 4 vCPUs (AMD EPYC).", "The learned potential PET-OMat, screening and relaxations of candidate slabs, 3 runs (at most 112 atoms): from 58 s (1 face) to 3.9 min (12 faces) on 16 vCPUs (AMD EPYC), summing to 6.1 min.", "r²SCAN+rVV10 relaxation in a fixed cell, 3 runs (cell with vacuum): from 37 s (18 atoms, 45 k-points, 6 steps) to 2.4 min (48 atoms, 20 k-points, 9 steps) on 16 vCPUs (AMD EPYC), summing to 3.9 min.", "r²SCAN+rVV10 single point, 6 runs: from 19 s (6 atoms, 1,274 k-points) to 1.8 min (48 atoms, 42 k-points, cell with vacuum) on 16 vCPUs (AMD EPYC), summing to 4.5 min.", "Together these used 3.8 vCPU-hours.", "These runs were for 3 cuts of its faces together."]}}